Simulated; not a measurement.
{"formula": "Rb4V6O12(TeO6)(TeO3)2", "space_group": "R-3c", "property": "relaxed structure and formation energy", "method": {"name": "r²SCAN", "program": "dft", "known_error": "On oxides and halides in our tests, it missed measured formation enthalpies by 0.07 eV per atom and volumes by 1% on average. Its competing phases and elements may have used any of our builds. Put on one zero, their energies agreed within 0.13 meV per atom in nine of ten, but about one magnetic run in fifty ended in another state."}, "notes": ["The values with spin–orbit coupling rest on a further run, with no atom moved. All the others leave it out.", "The hull is built from a list of measured and predicted phases of these elements, in the same method. Most of those were relaxed by a learned potential and then loosely by DFT, which in a few left the potential's cell as it was.", "In our tests the cohesive energies of 22 transition metals missed by 0.4 eV per atom on average, and a compound carries its elements' errors in proportion.", "A label such as Rb1 counts that element's sites, in the structure's order.", "The formation energy is relative to bcc Rb, bcc V, trigonal Te and O₂ molecules.", "Our list of phases has no other structure of this formula, so none was compared.", "In a chromate or an alkali metal's vanadate, the gap in r²SCAN can be too wide, as four were by 15 to 23% in our tests."], "structure": {"cell": {"a": 9.734, "c": 44.521}, "sites": [["Rb", "6b", 0, 0, 0], ["Rb", "18e", 0.4049, 0, 0.25], ["V", "36f", 0.0242, 0.299, 0.7957], ["Te", "6a", 0, 0, 0.25], ["Te", "12c", 0, 0, 0.1508], ["O", "36f", 0.0098, 0.1636, 0.3749], ["O", "36f", 0.0158, 0.2507, 0.6693], ["O", "36f", 0.0493, 0.2475, 0.4476], ["O", "36f", 0.0902, 0.1836, 0.2753]], "relaxed_in": "r²SCAN", "before_relaxation": {"source": "a measured one from the Crystallography Open Database", "space_group": "R-3c", "cell": {"a": 9.84, "c": 43.012}, "sites": [["Rb", "6b", 0, 0, 0], ["Rb", "18e", 0.3988, 0, 0.25], ["V", "36f", 0.0249, 0.3014, 0.7961], ["Te", "6a", 0, 0, 0.25], ["Te", "12c", 0, 0, 0.149], ["O", "36f", 0.0087, 0.162, 0.3762], ["O", "36f", 0.0138, 0.2626, 0.6675], ["O", "36f", 0.048, 0.2481, 0.4475], ["O", "36f", 0.0899, 0.1811, 0.2763]]}}, "values": {"formation_energy_eV_per_atom": -2.148, "energy_above_hull_meV_per_atom": 0, "cohesive_energy_eV_per_atom": 5.01, "band_gap_eV": 3.07, "gap_is_direct": true, "least_direct_gap_eV": 3.07, "density_g_per_cm3": 3.86, "volume_Å3_per_atom": 16.46, "magnetic_order": "none", "formation_energy_with_spin_orbit_eV_per_atom": -2.142, "band_gap_with_spin_orbit_eV": 3.08, "least_direct_gap_with_spin_orbit_eV": 3.08, "dimensions_of_bonding": 3, "is_polar": false, "nearest_neighbours_Å": {"V–O": 1.62, "Te–O": 1.91, "Rb–O": 2.93}, "neighbours": {"Rb1": "12 O (6 at 3.21 and 6 at 3.67 Å)", "Rb2": "10 O at 2.93 to 3.36 Å [2 more O at 3.89 Å]", "V": "4 O at 1.62 to 1.82 Å [VO₄ tetrahedron, uneven bonds, angles 105 to 115°]", "Te1": "6 O at 1.91 Å [TeO₆ octahedron]", "Te2": "3 O at 1.92 Å [TeO₃ trigonal pyramid]", "O1": "1 V at 1.80 Å, 1 Te at 1.92 Å (V–O–Te 137°) and 2 Rb at 2.98 and 3.36 Å", "O2": "1 V at 1.65 Å and 1 Rb at 3.67 Å", "O3": "1 V at 1.62 Å and 3 Rb (1 at 2.97, 1 at 3.03 and 1 at 3.21 Å)", "O4": "1 V at 1.82 Å, 1 Te at 1.91 Å (V–O–Te 136°) and 1 Rb at 2.93 Å"}, "shortest_distances_of_other_pairs_Å": {"Rb–V": 3.63}, "lowest_mixture_of_other_formulas": [{"formula": "Rb3V5O14", "space_group": "P31m", "share_of_atoms": 0.595, "formation_energy_eV_per_atom": -2.55, "structure_is_from": "the Materials Project"}, {"formula": "RbVTeO6", "space_group": "Ima2", "share_of_atoms": 0.243, "formation_energy_eV_per_atom": -1.879, "structure_is_by_analogy": true}, {"formula": "TeO2", "space_group": "P4_32_12", "share_of_atoms": 0.162, "formation_energy_eV_per_atom": -1.056, "structure_is_from": "the Materials Project"}], "energy_above_that_mixture_meV_per_atom": -3}, "measured": ["The calculation began from the structure of COD 7016458 (doi:10.1039/c1dt10538h).", "Measured: volume 16.25 Å³/atom (296 K, diffraction)."], "notes_on_the_results": {"notes": ["DFT reaches this structure both by itself and after a learned potential has taken the relaxation's first steps. No distortion of lower symmetry was looked for, except any that an order of spins or orbitals brings, so the crystal may be unstable against one.", "Through its 4 O, V shares corners with 2 Te. Through its 6 O, Te1 shares corners with 6 V. Through its 3 O, Te2 shares corners with 3 V. That count leaves out Rb.", "The relaxed crystal is itself among the listed phases, and the Materials Project or the COD lists a sample in its space group.", "No moments survive from a start with parallel spins.", "The band gap is direct, at Γ."]}, "run_times": {"relaxation_and_ground_state": ["The learned potential PET-OMat, first guess at the structure, which DFT may not use (74 atoms): 12 s on 4 vCPUs (Intel Xeon).", "r²SCAN single point, 3 runs (74 atoms): from 20 s (32 k-points) to 49 s (16 k-points, spin-polarised) on 16 vCPUs, summing to 97 s.", "r²SCAN single point (74 atoms, 2×2×2 k-mesh): 22 s on 4 vCPUs (AMD EPYC).", "r²SCAN relaxation, 3 runs (74 atoms): from 18 s (16 k-points, 2 steps) to 30 s (16 k-points, 8 steps) on 16 vCPUs (AMD EPYC), summing to 70 s.", "r²SCAN single point with band energies, 2 runs (74 atoms, 16 k-points): 18 s (bands at 3 k-points) and 37 s (bands at 26 k-points) on 16 vCPUs.", "r²SCAN+SOC single point with band energies (74 atoms, 2×2×2 k-mesh, bands at 6 k-points): 50 s on 16 vCPUs (AMD EPYC).", "Together these used 75 vCPU-minutes."]}}